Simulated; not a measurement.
{"formula": "Y4CoIr", "space_group": "C2/c", "property": "a calculation that gave no result", "of": {"calculation": "the spins' linear response", "settings": {"transition": "Curie", "functional": "r2SCAN"}}, "method": {"name": "the spins' linear response, for the crystal as relaxed in r²SCAN", "program": "dft"}, "notes": ["The remaining notes are on the crystal's structure and ground state.", "r²SCAN puts the magnetic metals Cr, Fe and Co too low in energy beside many of their compounds, so one that has been made can seem unstable, most of all where that element is among its competing phases.", "r²SCAN can give a metal moments that are too large, or that the real one lacks, and can choose the wrong order."], "structure": {"cell": {"a": 8.941, "b": 12.867, "c": 6.316, "beta": 124.69}, "sites": [["Y", "8f", 0.1294, 0.1769, 0.0977], ["Y", "8f", 0.1987, 0.4395, 0.2623], ["Co", "4e", 0, 1.0009, 0.25], ["Ir", "4e", 0, 0.6368, 0.25]], "relaxed_in": "r²SCAN", "starting_structure": "a calculated one from the Alexandria database"}, "ground_state": {"method": "r²SCAN", "program": "dft", "energy_above_hull_meV_per_atom": 63, "magnetic_order": "ferrimagnetic"}, "notes_on_the_results": {"notes": ["The calculation in r²SCAN gave no ordering temperature. The response couldn't be completed, as happens where a moment dies on the finer mesh or the state is unstable, so there are no values."]}, "run_times": {"this_calculation": ["r²SCAN single point (12 atoms, 60 k-points, spin-polarised, light settings): 39 s on 4 vCPUs (Intel Xeon).", "r²SCAN single point with exchange couplings, stopped by an error (12 atoms, 320 k-points, spin-polarised): 6.7 min on 16 vCPUs (AMD EPYC).", "Together these used 1.8 vCPU-hours."]}}